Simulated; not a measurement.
{"formula": "Tl3Np3PuSe8", "space_group": "R-3m", "property": "band gap", "method": {"name": "HSE06, without phonons or spin–orbit coupling", "program": "dft", "known_error": "We have no test on such magnets, and in our tests on four magnetic dioxides of actinides HSE06 missed the measured gap by 0.3 eV on average."}, "notes": ["The least direct gap is taken within one spin.", "Spin–orbit coupling, which is left out, may narrow or close this gap.", "In our tests on 202 insulators with thallium, it took 0.15 eV off the gap in the median, and up to 1.0.", "HSE06 with spin–orbit coupling isn't set up here for magnets.", "Coordinates of k are in the reciprocal axes of the conventional cell.", "The remaining notes are on the crystal's structure and ground state.", "A partly filled 5f shell has several states in r²SCAN, and a calculation can end in one that is up to 0.1 eV per atom above the lowest, with another gap and another ranking of the magnetic orders.", "The ground state's moments on neptunium and plutonium are the spins alone, without the orbital moments that spin–orbit coupling brings. The real moments on neptunium and plutonium, and their order, may be quite different, or they may vanish.", "r²SCAN puts the filled 5f levels of neptunium and plutonium too high and the empty ones too low, which can close a gap, and then makes its magnetic order unreliable.", "r²SCAN+rVV10 can give a metal moments that are too large, or that the real one lacks, and can choose the wrong order."], "caution": "The crystal's structure or ground state is in some doubt; see the notes after the results.", "structure": {"cell": {"a": 8.428, "c": 22.893}, "sites": [["Tl", "9d", 0.5, 0, 0.5], ["Np", "9e", 0.5, 0, 0], ["Pu", "3a", 0, 0, 0], ["Se", "6c", 0, 0, 0.2637], ["Se", "18h", 0.166, 0.834, 0.5978]], "relaxed_in": "r²SCAN+rVV10", "starting_structure": "a calculated one from the Alexandria database"}, "values": {"band_gap_eV": 0.42, "gap_type": "indirect", "valence_top_at": "zone-boundary point k = (0, 0, 1.5)", "conduction_bottom_at": "zone-boundary point k = (0, 0.5, 1)", "least_direct_gap_eV": 0.63, "least_direct_gap_at": "zone-boundary point k = (0.5, 0, 0.5)", "band_gap_with_spin_orbit_eV": null}, "ground_state": {"method": "r²SCAN+rVV10", "program": "dft", "energy_above_hull_meV_per_atom": 24, "band_gap_eV": 0.0, "band_gap_with_spin_orbit_eV": 0.0, "magnetic_order": "ferromagnetic", "kind_of_order_is_decided_in_this_method": false}, "notes_on_the_results": {"notes": ["Both edges belong to the majority spin.", "The remaining notes are on the crystal's structure and ground state.", "The magnetic order is undecided, since an order that lay near or below parallel spins in rougher runs has no final run on this structure.", "A distortion to a lower symmetry strains the crystal by up to 0.2%, which is averaged out in the structure that is given.", "Spin–orbit coupling takes the ground state's density of states at the Fermi level from 0.48 to 0.70 per eV per atom. So large a change may come from a sharp peak, and is then unreliable."]}, "run_times": {"this_property": ["HSE06 single point with band energies, with its SCF unconverged, 2 runs (15 atoms, 36 k-points, bands at 10 k-points, spin-polarised): 1.9 to 2.9 min each on 32 vCPUs (AMD EPYC).", "PBEsol+U single point, 2 runs (15 atoms, 6 k-points, spin-polarised): 12 s to 2.4 min each on 4 vCPUs (AMD EPYC).", "PBEsol+U search for the lowest filling of the orbitals (15 atoms, 6 k-points, spin-polarised, light settings): 2.5 min on 4 vCPUs (AMD EPYC).", "HSE06 single point with band energies, 3 runs (15 atoms, 36 k-points, spin-polarised): from 32 min (bands at 10 k-points) to 41 min (bands at 17 k-points) on 32 vCPUs (AMD EPYC), summing to 1.8 h.", "Together these used 62 vCPU-hours."]}}